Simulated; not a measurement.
{"formula": "Co2ZrSn", "space_group": "Fm-3m", "property": "phonon-limited electrical resistivity", "method": {"name": "Harmonic phonons and their coupling to each spin's electrons by linear response in PBEsol, without spin–orbit coupling, and then the Boltzmann equation with the spins held in the ground state's order, whose result our own script scales to the converged plasma energies", "program": "dft", "known_error": "It leaves out magnons and disorder of the spins, and in our tests it gave 0.24 to 0.79 times the measured resistivities of seven magnets that are ordered at 300 K, and Fe's current a polarisation of 21%, against 77% measured in a film (arXiv:2412.20531)."}, "notes": ["The mesh of phonons stands for a supercell 13 Å wide.", "The current is shared between the spins by Ziman's formula, as if only phonons scattered, and no collision flipped a spin.", "Magnons and disorder of the spins are left out. They add to the resistivity and mix the two spins' currents, the more so the nearer the ordering temperature is, which isn't calculated here.", "A magnet's phonons are interpolated plainly, with no correction from the mesh for the Fermi surface, which can put λ a fifth or more off.", "These numbers are for spins that are held in order, which can itself make directions differ. If the real crystal orders only below 300 K, or not at all, then at 300 K its current isn't polarised, and any disordered moments may scatter more than the phonons do.", "It's in PBEsol since the DFT code's linear response in r²SCAN doesn't take magnets.", "The remaining notes are on the crystal's structure and ground state.", "r²SCAN can give a metal moments that are too large, or that the real one lacks, and can choose the wrong order."], "caution": "Some of these results are doubtful; see the notes after them.", "values": {"resistivity_300K_microohm_cm": 30, "current_weighted_mean_free_path_300K_nm": 12, "currents_spin_polarisation_towards_the_majority_percent": 100, "carriers_by_spin": {"majority": {"plasma_energy_eV": 3.0, "states_at_fermi_level_per_eV_per_atom": 0.21, "electron_phonon_coupling_lambda": 0.21, "transport_electron_phonon_coupling": 0.23}, "minority": {"has_next_to_no_states_at_fermi_level": true}}}, "structure": {"cell": {"a": 6.261}, "sites": [["Co", "8c", 0.25, 0.25, 0.25], ["Zr", "4a", 0, 0, 0], ["Sn", "4b", 0.5, 0.5, 0.5]], "relaxed_in": "r²SCAN", "starting_structure": "a measured one from the Crystallography Open Database"}, "measured": ["The measured Curie temperature is 448 K (quoted by Difalco et al., Journal of Alloys and Compounds, 2022)."], "ground_state": {"method": "r²SCAN", "program": "dft", "energy_above_hull_meV_per_atom": 0, "magnetic_order": "ferromagnetic"}, "notes_on_the_results": {"notes": ["The values aren't for the structure given, but for the one to which it relaxes again in PBEsol, where its volume is 2.8% smaller. The moments within its atoms' spheres are 19% below the ground state's, and its net moment is 2.00 μB per formula unit, against the ground state's 2.00.", "Any mean free path isn't scaled to the converged plasma energies, and its convergence wasn't checked. With an eighth of the points on the mesh for the Fermi surface, the resistivity differs by 15%. For any spin that carries much of the current, the full mesh's density of states is within 3% of the converged one. The phonons' own mesh wasn't refined. The phonons were calculated directly at none of the wavevectors that would double the primitive cell, so an instability there could be missed."]}, "run_times": {"this_property": ["PBEsol single point (4 atoms, 5×5×5 k-mesh, spin-polarised): 6 s on 4 vCPUs (AMD EPYC).", "PBEsol relaxation, 2 runs (4 atoms, spin-polarised): 8 s (9×9×9 k-mesh, 5 steps) and 18 s (15×15×15 k-mesh, 4 steps) on 4 vCPUs (AMD EPYC).", "PBEsol DFPT electron–phonon coupling with its ground state and Boltzmann resistivity (4 atoms, 9×9×9 k-mesh, 3×3×3 q-mesh, 22×22×22 fine k- and q-mesh, spin-polarised): 5.8 min on 16 vCPUs (AMD EPYC).", "Together these used 95 vCPU-minutes."]}}